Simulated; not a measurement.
{"formula": "MnPtSn", "space_group": "F-43m", "property": "magnetic moments under pressure", "method": {"name": "r²SCAN, from cells of slightly less and more volume with the shape and atoms relaxed, at 0 K", "program": "dft", "known_error": "In our tests of r²SCAN on three strongly magnetic metals, the net moment's fall with pressure was within 12% of the measured one in two of them, but three times too small in YFe₂, and in 29 crystals whose d ln m/d ln V was 1 or more, another meta-GGA found no magnetic order in half, and typically differed by a factor of two in the rest."}, "notes": ["r²SCAN can give V, Cr or Mn moments that are too large, or that the real metal lacks, and may then make it far too soft. In one test, on ten metals in which a third or more of the atoms were of those elements and had at least 1 μB, three bulk moduli were 24 to 43% below the measured ones, and the rest within 18%.", "The values leave out spin–orbit coupling.", "The remaining notes are on the crystal's structure and ground state.", "r²SCAN can give a metal moments that are too large, or that the real one lacks, and can choose the wrong order.", "r²SCAN's large moments on Mn made several metals' volumes over 5% too large in our tests."], "caution": "The crystal's structure or ground state is in some doubt; see the notes after the results.", "structure": {"cell": {"a": 6.206}, "sites": [["Mn", "4a", 0, 0, 0], ["Pt", "4c", 0.25, 0.25, 0.25], ["Sn", "4b", 0.5, 0.5, 0.5]], "relaxed_in": "r²SCAN", "starting_structure": "a measured one from the Crystallography Open Database"}, "values": {"log_moment_slope_with_log_volume": 0.35, "hydrostatic_bulk_modulus_GPa": 114}, "ground_state": {"method": "r²SCAN", "program": "dft", "energy_above_hull_meV_per_atom": 0, "magnetic_order": "ferromagnetic"}, "notes_on_the_results": {"notes": ["With 2% less and more volume (steps of 0.02 in ln V), and the shape and atoms relaxed, in the same magnetic order, the pressure changes by +2.39 and −2.17 GPa, which is a bulk modulus of 114 GPa.", "The integral of the spin density's size, which is 1.58 μB per atom, changes by −0.73% when squeezed and by +0.69% when stretched, so d ln m/d ln V is 0.35. The net moment changes by −0.046 and +0.044 μB per formula unit.", "The remaining notes are on the crystal's structure and ground state.", "Learned potentials relaxed some other structures of this formula and put them higher, and DFT didn't calculate them, so one may still be lower."]}, "run_times": {"this_property": ["r²SCAN relaxation in a fixed cell, 3 runs (3 atoms, 15×15×15 k-mesh, spin-polarised, 1 step): 7 s each on 16 vCPUs (AMD EPYC), summing to 21 s."]}}